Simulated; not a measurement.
{"formula": "NaMnCl3", "space_group": "R-3", "property": "orbital make-up of the electronic states", "method": {"name": "r²SCAN+U (U = 1.7 eV on Mn), with Löwdin's projections of the states", "program": "our DFT code", "known_error": "In our tests on eleven compounds of Cr to Ni, VASP's U, which acts on other orbitals than our DFT code's, gave the d states 1 to 9 points more of the valence edge, in one made the lowest empty state another band's, and moved the d states' centre up by up to 0.4 eV and the anion's p down by up to 0.6 in the five where those were compared, while another choice of orbitals often changes a share by 10 to 60% of itself."}, "notes": ["Our DFT code projects the states on free atoms' orbitals, made orthogonal by Löwdin's method, and our own script averages over energy, so counts and shares are approximate.", "A shell's centre is the mean energy of the middle 80% of its filled states, over all its element's atoms, and its marks are the means around their 10% and 90% points. Its count includes its share of the bonds, so a formally empty shell has one too.", "Energies are from the valence-band top, and states are counted down to −12 eV, or −17 for Cl 3p. A shell may have gaps between its marks, so its centre is a mean and needn't be a level. Weight in a distant band can pull a mark far out, and the centre too.", "The U lowers the filled states of the shell that it acts on and raises the empty ones, so these figures depend on its size.", "The shares of the highest filled and the lowest empty state are means over any states that are degenerate with them. Those within 0.3 eV can differ, since a flatter band nearby can outweigh that state.", "The rest of the states lies in shells that aren't named, such as most elements' outer s, or in no orbital, as between the atoms. Most metals' empty p shells aren't projected on, so their neighbours' counts and shares take in part of that weight.", "The remaining notes are on the crystal's structure and ground state.", "In our tests on five chlorides and bromides, the gap in r²SCAN with a U was up to 1.5 eV too narrow.", "r²SCAN+U can choose the wrong magnetic order, or give one to a crystal that really has none."], "caution": "The crystal's structure or ground state is in some doubt; see the notes after the results.", "structure": {"cell": {"a": 6.601, "c": 18.607}, "sites": [["Na", "6c", 0, 0, 0.1471], ["Mn", "6c", 0, 0, 0.3405], ["Cl", "18f", 0.0111, 0.3707, 0.9222]], "relaxed_in": "r²SCAN+U (U = 1.7 eV on Mn)", "starting_structure": "a measured one from the Crystallography Open Database"}, "values": {"filled_shells": {"Mn 3d": {"electrons_per_atom": 5.2, "centre_eV": -2.67, "lower_mark_eV": -4.0, "upper_mark_eV": -0.6}, "Cl 3p": {"electrons_per_atom": 5.7, "centre_eV": -2.19, "lower_mark_eV": -3.8, "upper_mark_eV": -0.9}}, "shares_within_0.3_eV_of_the_valence_band_top_percent": {"Cl 3p": 65, "Mn 3d": 34, "the rest": 1}, "shares_within_0.3_eV_of_the_conduction_band_bottom_percent": {"Mn 3d": 90, "Cl 3p": 2, "the rest": 7}, "shares_of_the_highest_filled_state_percent": {"Cl 3p": 66, "Mn 3d": 33, "the rest": 1}, "shares_of_the_lowest_empty_state_percent": {"Mn 3d": 88, "Cl 3p": 2, "the rest": 10}}, "ground_state": {"method": "r²SCAN+U", "program": "our DFT code", "energy_above_hull_meV_per_atom": 5, "magnetic_order": "antiferromagnetic", "kind_of_order_is_decided_in_this_method": false}, "notes_on_the_results": {"notes": ["The remaining notes are on the crystal's structure and ground state.", "The magnetic order is undecided, since the lowest states are too close to rank with confidence."]}, "run_times": {"this_property": ["Our DFT code, r²SCAN+U single point with density of states (20 atoms, 5×5×5 k-mesh, 10×10×10 k-mesh for the density of states, spin-polarised): 78 s on 16 vCPUs (AMD EPYC)."]}}